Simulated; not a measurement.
{"formula": "Rb3SrNi2F9", "space_group": "P-3m1", "property": "refractive index and optical absorption", "method": {"name": "r²SCAN+U by independent particles, moved to HSE06's gap, without excitons, local fields, phonons or spin–orbit coupling", "program": "dft", "known_error": "We have no test on magnets, and in our tests on 54 other crystals with direct gaps over 1.2 eV, it missed the refractive index measured below the gap by 3% on average."}, "notes": ["In a magnet one shift for all transitions is crude, and those within an ion's own shell, which colour many such crystals, are missing.", "The onsets share the error of HSE06's gap. In our tests on 44 magnetic insulators of 3d metals, HSE06 missed the measured gap, mostly an edge of absorption, by 0.7 eV on average, and was usually too wide.", "The remaining notes are on the crystal's structure and ground state.", "In our tests on five chlorides and bromides, the gap in r²SCAN with a U was up to 1.5 eV too narrow. We have tested no fluoride, whose gap may be several eV too narrow.", "r²SCAN+U can choose the wrong magnetic order, or give one to a crystal that really has none."], "structure": {"cell": {"a": 6.002, "c": 7.511}, "sites": [["Rb", "1a", 0, 0, 0], ["Rb", "2d", "1/3", "2/3", 0.3125], ["Sr", "1b", 0, 0, 0.5], ["Ni", "2d", "1/3", "2/3", 0.8484], ["F", "3e", 0.5, 0, 0], ["F", "6i", 0.1789, 0.8211, 0.6917]], "relaxed_in": "r²SCAN+U (U = 2.4 eV on Ni)", "starting_structure": "a calculated one from the Alexandria database"}, "values": {"refractive_index_at_long_wavelengths": 1.5, "electronic_permittivity": 2.25, "refractive_index_at_589_nm": 1.51, "birefringence_at_long_wavelengths": 0.003, "birefringence_at_589_nm": 0.003, "abbe_number": 83, "onset_of_direct_absorption_at_1_per_μm_eV": 6.78, "onset_above_band_gap_eV": 0.29, "onset_of_direct_absorption_at_10_per_μm_eV": 6.83, "direct_absorption_at_589_nm_per_μm": 0, "efficiency_of_an_ideal_solar_cell_0.5_μm_thick_by_direct_absorption_percent": 0.0}, "ground_state": {"method": "r²SCAN+U", "program": "dft", "energy_above_hull_meV_per_atom": 32, "magnetic_order": "antiferromagnetic"}, "notes_on_the_results": {"notes": ["Every transition is moved up by 1.09 eV, which makes the least direct gap 6.52 eV, as in HSE06. The band gap in HSE06 is 6.50 eV, and without phonons nothing is absorbed between the two.", "The transition across r²SCAN+U's least direct gap, at L, is forbidden or nearly so: its Kane energy 2|p|²/m is under 0.01 eV. No transition at that point up to 3.0 eV higher has a mean Kane energy of 1 eV.", "The polarisations' onsets lie close together: their spread, from where one reaches 1 per μm to where all do, is 0.03 eV.", "Up to 14 eV, the mean ε₂, smoothed by 0.1 eV, has 5 peaks, of which the lowest in energy and the most prominent are 1.2 at 6.9 eV, 0.63 at 8.2 eV, 1.2 at 9.8 eV and 2.0 at 12.7 eV."]}, "run_times": {"this_property": ["HSE06 single point with band energies (15 atoms, 18 k-points, bands at 3 k-points, spin-polarised): 67 s on 16 vCPUs (Intel Xeon).", "r²SCAN+U single point with independent-particle optics (15 atoms, 144 k-points, 132 bands, k·p interpolation between the k-points, spin-polarised): 4.3 min on 4 vCPUs (Intel Xeon).", "r²SCAN+U single point with independent-particle optics (15 atoms, 144 k-points, 1 k-point for the optics, 46 empty bands, spin-polarised): 2.9 min on 4 vCPUs (Intel Xeon).", "Together these used 47 vCPU-minutes."]}}